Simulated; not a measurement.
{"formula": "NaP", "space_group": "P2_12_12_1", "property": "second-order optical susceptibility", "method": {"name": "r²SCAN perturbation theory to third order, for the electrons at low frequency with the ions held", "program": "The DFT code, with our own scripts for the figures over directions", "known_error": "In our tests on CdTe, ZnGeP₂, GaAs and ZnO, whose gaps in r²SCAN are under 1.5 eV, the largest entries were 1.2, 1.2, 1.35 and 3.2 times those measured with infrared light (ZnO's by Zu et al., arXiv:2304.14532), and a smaller entry was far rougher."}, "notes": ["The response has local fields but no excitons, and keeps r²SCAN's own gap, which is about 1.2 eV on its k-mesh, though a mesh can miss the band edges.", "d is half of χ⁽²⁾, in Voigt's notation with x, y and z along a, b and c. Symmetry, and Kleinman's at low frequency, gives the entries that aren't listed, and all change sign in the inverted crystal.", "A powder's d is Kurtz and Perry's root mean square over orientations, which ignores phase matching. The largest d is a size, without its sign.", "The remaining notes are on the crystal's structure and ground state.", "The gap in r²SCAN is typically 20 to 30% too narrow, by our tests."], "structure": {"cell": {"a": 5.605, "b": 6.02, "c": 10.084}, "sites": [["Na", "4a", 0.1149, 0.1125, 0.4185], ["Na", "4a", 0.1557, 0.3349, 0.7843], ["P", "4a", 0.1121, 0.5566, 0.5338], ["P", "4a", 0.1543, 0.1798, 0.1166]], "relaxed_in": "r²SCAN", "starting_structure": "a measured one from the Crystallography Open Database"}, "values": {"powder_d_pm_per_V": 14.3, "largest_d_with_pump_and_harmonic_polarised_alike_pm_per_V": 19.6, "light_polarised_for_that_d": "at θ = 55° from z and φ = 45° from x", "d_pm_per_V": {"d14": -16.9}, "refractive_indices_for_light_polarised": {"along a": 3.005, "along b": 2.453, "along c": 2.439}, "miller_ratio_pm_per_V": 0.066}, "ground_state": {"method": "r²SCAN", "program": "dft", "energy_above_hull_meV_per_atom": 0, "magnetic_order": "none"}, "notes_on_the_results": {"notes": ["Miller's ratio is the powder's d over the cube of the mean linear susceptibility. The run bounds its own numerical error at 0.07 pm/V in an entry of d."]}, "run_times": {"this_property": ["r²SCAN DFPT Raman tensors and χ⁽²⁾ with their ground state (16 atoms, 48 k-points, 224-point k-mesh for the density and further k-points of its own for the field's response): 3.8 min on 16 vCPUs (AMD EPYC)."]}}